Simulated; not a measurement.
{"formula": "PdPt4S8", "space_group": "R-3m", "property": "orbital make-up of the electronic states", "method": {"name": "r²SCAN, with Löwdin's projections of the states", "program": "our DFT code", "known_error": "In our tests on 61 crystals, our DFT code and VASP agreed within 0.05 eV on a centre and 1 point on a share nine times in ten, but another choice of orbitals often changes a share by 10 to 60% of itself, and typically moves a centre by 0.1 eV, or by 0.3 for an early metal's d and 0.7 for a metal's p."}, "notes": ["Our DFT code projects the states on free atoms' orbitals, made orthogonal by Löwdin's method, and our own script averages over energy, so counts and shares are approximate.", "A shell's centre is the mean energy of the middle 80% of its filled states, over all its element's atoms, and its marks are the means around their 10% and 90% points. Its count includes its share of the bonds, so a formally empty shell has one too.", "Energies are from the Fermi level, and states are counted down to −12 eV, or −17 for S 3p. A shell may have gaps between its marks, so its centre is a mean and needn't be a level. Weight in a distant band can pull a mark far out, and the centre too.", "Densities of states are of both spins, and are converged to about 5%, except beside narrow peaks and in dips. Those at the Fermi level are averaged over about 0.1 eV, so beside a steep edge they take in its tail.", "The rest of the states lies in shells that aren't named, such as most elements' outer s, or in no orbital, as between the atoms. Most metals' empty p shells aren't projected on, so their neighbours' counts and shares take in part of that weight.", "These states are calculated without spin–orbit coupling, which would split Pt 5d."], "values": {"filled_shells": {"Pd 4d": {"electrons_per_atom": 9.1, "centre_eV": -2.28, "lower_mark_eV": -4.9, "upper_mark_eV": -0.9}, "Pt 5d": {"electrons_per_atom": 8.3, "centre_eV": -4.66, "lower_mark_eV": -7.0, "upper_mark_eV": -2.2}, "S 3p": {"electrons_per_atom": 4.4, "centre_eV": -4.44, "lower_mark_eV": -7.2, "upper_mark_eV": -1.6}}, "states_at_the_fermi_level_per_eV_per_atom": 0.13, "mean_states_per_eV_per_atom_in_ranges_from_the_fermi_level": {"−1.5 to 0 eV": 0.29, "−0.3 to 0 eV": 0.15, "0 to 0.3 eV": 0.12, "0 to 1.5 eV": 0.59}, "shares_at_the_fermi_level_percent": {"S 3p": 40, "Pt 5d": 24, "Pd 4d": 22, "the rest": 14}, "states_at_the_fermi_level_per_eV_per_atom_of_its_element": {"Pd 4d": 0.36, "Pt 5d": 0.099, "S 3p": 0.082}}, "structure": {"cell": {"a": 7.091, "c": 17.596}, "sites": [["Pd", "3a", 0, 0, 0], ["Pt", "3b", 0, 0, 0.5], ["Pt", "9d", 0.5, 0, 0.5], ["S", "6c", 0, 0, 0.2375], ["S", "18h", 0.1608, 0.8392, 0.0943]], "relaxed_in": "r²SCAN", "starting_structure": "a calculated one from the Alexandria database"}, "ground_state": {"method": "r²SCAN", "program": "our DFT code", "energy_above_hull_meV_per_atom": 89, "magnetic_order": "none"}, "notes_on_the_results": {"notes": ["Within 1.5 eV of the Fermi level the density of states, per eV and atom and averaged over about 0.1 eV, is highest (1.11) at +1.35 eV. Within 1.5 eV of the Fermi level it is lowest (0.12) at +0.20 eV."]}, "run_times": {"this_property": ["Our DFT code, r²SCAN single point with density of states (13 atoms, 6×6×6 k-mesh, 12×12×12 k-mesh for the density of states): 26 s on 16 vCPUs (AMD EPYC)."]}}